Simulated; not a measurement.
{"formula": "Ti2(PO4)3", "space_group": "R-3c", "property": "phonon spectrum", "method": {"name": "harmonic phonons by finite displacements in r²SCAN", "program": "The DFT code for the forces and phonopy 4.13 for the interpolation, with our own scripts for the force constants and sums", "known_error": "In our tests on crystals that r²SCAN makes magnetic metals, the highest optical frequency at Γ, without any longitudinal shift, was typically 4% from the measured one and at worst 19% (12 crystals), but it gave a stable ferromagnet (hcp Co) a large imaginary mode in two programs."}, "notes": ["The force constants are from frozen waves at 4 distinct wavevectors, on a superlattice that is at least 17 Å across. The softest waves were calculated again with more k-points.", "The electrons are smeared by 0.15 eV, which weakens any anomaly that comes from the Fermi surface.", "The sums over the modes are given whether or not the crystal survives to each temperature, and leave out anharmonicity, thermal expansion, the electrons' part and the spins' part.", "The k-points can move a metal's low modes far: in our tests a denser mesh raised one by half in one metal, and made a large imaginary one real in another.", "The spectrum is that of this magnetic state, and weak moments that the real metal lacks could hide an instability.", "An instability that the Fermi surface causes between the calculated wavevectors could be missed, as could a weak one to a uniform strain.", "The Debye temperature is that of a Debye spectrum with the same mean frequency, and can lie far from the usual one, which rests on the sound waves.", "The dispersion's lines are in the reciprocal axes of the conventional cell, and run from Γ up to the wave that doubles the primitive cell. A point with * is interpolated, which is least sure for the lowest branches, and can make a real mode imaginary. Only the lowest and the highest modes are listed, and … stands for the rest.", "Wavevectors q are in the reciprocal axes of the conventional cell.", "The remaining notes are on the crystal's structure and ground state.", "r²SCAN can give a metal moments that are too large, or that the real one lacks, and can choose the wrong order."], "caution": "Some of these results are doubtful; see the notes after them.", "values": {"has_imaginary_modes": false, "highest_frequency_cm-1": 1122, "optical_frequencies_at_gamma_cm-1": [47, 66, 66, 111, 111, 121, 121, 139, 144, 144, 152, 159, 166, 171, 173, 173, 177, 183, 183, 201, 201, 205, 218, 220, 220, 239, 239, 245, 245, 260, 260, 271, 276, 278, 278, 282, 282, 283, 300, 304, 304, 321, 345, 345, 347, 347, 349, 377, 380, 380, 393, 393, 399, 414, 423, 423, 426, 473, 482, 482, 482, 499, 499, 508, 513, 513, 513, 514, 514, 567, 570, 570, 596, 596, 601, 978, 978, 978, 978, 983, 983, 986, 986, 988, 992, 1000, 1006, 1006, 1009, 1013, 1013, 1015, 1015, 1022, 1022, 1090, 1093, 1098, 1122], "frequencies_at_zone_boundary_cm-1": {"q = (1/2, 0, 1/2)": [39, 39, 72, 72, 88, 88, 102, 102, 120, 120, 124, 124, 141, 141, 157, 157, 165, 165, 188, 188, 190, 190, 198, 198, 209, 209, 228, 228, 235, 235, 245, 245, 258, 258, 270, 270, 284, 284, 293, 293, 296, 296, 312, 312, 318, 318, 340, 340, 360, 360, 374, 374, 382, 382, 401, 401, 416, 416, 426, 426, 490, 490, 492, 492, 495, 495, 503, 503, 508, 508, 511, 511, 579, 579, 580, 580, 592, 592, 971, 971, 977, 977, 980, 980, 983, 983, 992, 992, 998, 998, 1008, 1008, 1010, 1010, 1015, 1015, 1018, 1018, 1106, 1106, 1112, 1112], "q = (0, 0, 3/2)": [63, 63, 81, 81, 81, 81, 113, 113, 113, 113, 128, 128, 141, 141, 141, 141, 160, 160, 196, 196, 196, 196, 203, 203, 208, 208, 223, 223, 223, 223, 250, 250, 250, 250, 264, 264, 293, 293, 296, 296, 296, 296, 316, 316, 316, 316, 318, 318, 369, 369, 369, 369, 395, 395, 407, 407, 407, 407, 418, 418, 491, 491, 491, 491, 492, 492, 499, 499, 510, 510, 510, 510, 583, 583, 585, 585, 585, 585, 978, 978, 978, 978, 982, 982, 985, 985, 985, 985, 995, 995, 1008, 1008, 1008, 1008, 1017, 1017, 1017, 1017, 1103, 1103, 1113, 1113], "q = (0, 1/2, 1)": [72, 75, 80, 82, 84, 88, 93, 98, 108, 113, 114, 119, 126, 128, 138, 141, 148, 159, 161, 177, 189, 205, 210, 215, 215, 219, 228, 229, 232, 248, 250, 253, 257, 257, 271, 273, 276, 278, 287, 291, 299, 308, 308, 315, 318, 318, 326, 341, 356, 364, 367, 373, 377, 391, 403, 410, 410, 417, 420, 424, 478, 482, 483, 496, 502, 504, 505, 506, 506, 511, 513, 514, 572, 575, 585, 587, 589, 594, 971, 976, 976, 977, 980, 980, 980, 985, 992, 995, 995, 1000, 1005, 1007, 1008, 1010, 1011, 1013, 1014, 1019, 1104, 1108, 1109, 1112]}, "dispersion_cm-1": {"(ζ, 0, 0)": {"ζ = 0": [0, 0, 0, 47, 66, 66, 111, 111, 121, 121, 139, 144, 144, 152, 159, 166, 171, 173, 173, 177, 183, 183, 201, 201, "…", 1022, 1022, 1090, 1093, 1098, 1122], "ζ = 3/4*": [52, 56, 67, 76, 82, 84, 102, 103, 118, 124, 125, 133, 133, 143, 145, "…", 1019, 1103, 1104, 1107, 1117], "ζ = 3/2": [72, 75, 80, 82, 84, 88, 93, 98, 108, 113, 114, 119, 126, 128, 138, "…", 1019, 1104, 1108, 1109, 1112]}, "(ζ, ζ, 0)": {"ζ = 0": [0, 0, 0, 47, 66, 66, 111, 111, 121, 121, 139, 144, 144, 152, 159, 166, 171, 173, 173, 177, 183, 183, 201, 201, "…", 1022, 1022, 1090, 1093, 1098, 1122], "ζ = 1/3*": [43, 49, 64, 80, 82, 84, 91, 103, 108, 123, 123, 132, 134, 141, 142, "…", 1018, 1107, 1108, 1110, 1111], "ζ = 1/2": [72, 75, 80, 82, 84, 88, 93, 98, 108, 113, 114, 119, 126, 128, 138, "…", 1019, 1104, 1108, 1109, 1112]}, "(0, 0, ζ)": {"ζ = 0": [0, 0, 0, 47, 66, 66, 111, 111, 121, 121, 139, 144, 144, 152, 159, 166, 171, 173, 173, 177, 183, 183, 201, 201, "…", 1022, 1022, 1090, 1093, 1098, 1122], "ζ = 3/4*": [49, 49, 50, 56, 80, 80, 98, 98, 126, 126, 128, 139, 141, 141, 151, 164, 164, 177, 181, 184, 184, 190, "…", 1020, 1020, 1096, 1101, 1101, 1120], "ζ = 3/2": [63, 63, 81, 81, 81, 81, 113, 113, 113, 113, 128, 128, 141, 141, 141, 141, 160, 160, 196, 196, 196, 196, 203, 203, 208, 208, 223, 223, 223, 223, 250, 250, 250, 250, 264, 264, 293, 293, 296, 296, 296, 296, 316, 316, 316, 316, "…", 995, 995, 1008, 1008, 1008, 1008, 1017, 1017, 1017, 1017, 1103, 1103, 1113, 1113]}}, "density_of_states": {"bin_width_cm-1": 100, "percent_of_modes": [7, 15, 19, 13, 10, 13, 0, 0, 0, 11, 8, 4]}, "mean_frequency_cm-1": 473, "mean_frequency_by_element_cm-1": {"Ti": 252, "P": 585, "O": 482}, "debye_temperature_of_the_mean_frequency_K": 908, "widest_gap_cm-1": 369, "branch_groups": [{"branches": 60, "range_cm-1": [0, 428], "kinetic_energy_percent": {"O": 74, "Ti": 18}}, {"branches": 12, "range_cm-1": [473, 516], "kinetic_energy_percent": {"O": 51, "P": 43}}, {"branches": 6, "range_cm-1": [567, 601], "kinetic_energy_percent": {"O": 61, "P": 34}}, {"branches": 20, "range_cm-1": [970, 1022], "kinetic_energy_percent": {"O": 74, "P": 26}}, {"branches": 4, "range_cm-1": [1090, 1122], "kinetic_energy_percent": {"O": 83, "P": 17}}], "zero_point_energy_meV_per_atom": 88.0, "vibrational_free_energy_meV_per_atom": {"50 K": 88, "100 K": 87, "200 K": 79, "298 K": 64, "600 K": -11, "1000 K": -163}, "vibrational_entropy_J_per_K_mol_atoms": {"50 K": 1.2, "100 K": 4.2, "200 K": 10.9, "298 K": 16.9, "600 K": 30.4, "1000 K": 42.1}, "isochoric_heat_capacity_J_per_K_mol_atoms": {"50 K": 2.5, "100 K": 6.7, "200 K": 13.0, "298 K": 16.6, "600 K": 21.7, "1000 K": 23.6}, "isochoric_specific_heat_at_298_K_J_per_g_K": 0.743, "mean_on_site_force_constant_N_per_m": {"Ti": 221, "P": 821, "O": 326}, "rms_displacement_along_one_axis_at_298_K_Å": {"Ti": 0.077, "P": 0.076, "O": 0.116}, "rms_displacement_along_one_axis_at_0_K_Å": {"Ti": 0.042, "P": 0.041, "O": 0.064}, "rms_displacement_by_axis_at_298_K_Å": {"Ti": {"c": 0.078, "perpendicular to c": 0.077}, "P": {"c": 0.08, "perpendicular to c": 0.074}, "O": {"c": 0.115, "perpendicular to c": 0.117}}}, "structure": {"cell": {"a": 8.575, "c": 21.917}, "sites": [["Ti", "12c", 0, 0, 0.1409], ["P", "18e", 0.2816, 0, 0.25], ["O", "36f", 0.0312, 0.1964, 0.1937], ["O", "36f", 0.0314, 0.1989, 0.9076]], "relaxed_in": "r²SCAN", "starting_structure": "a calculated one from the Materials Project"}, "ground_state": {"method": "r²SCAN", "program": "dft", "energy_above_hull_meV_per_atom": 55, "magnetic_order": "ferromagnetic", "kind_of_order_is_decided_in_this_method": false}, "notes_on_the_results": {"notes": ["The zone's boundary is listed only where a wave doubles the cell. The softest mode there has 73% of its kinetic energy on O and 19% on P. O moves furthest.", "It's calculated as a metal, without LO–TO splitting, so if the real crystal has a gap, the top of each band of modes may be too low.", "The forces are those of its calculated ferromagnetic order at 0 K.", "The remaining notes are on the crystal's structure and ground state.", "The magnetic order is undecided, since the lowest states are too close to rank with confidence.", "The ground state's Fermi level lies about 0.2 eV below a gap of about 3.1 eV, with 2 holes between them for every 34 atoms. The crystal's carriers and moments are those of holes in its anions' p bands. A functional without exact exchange spreads such holes too far, and so can a hybrid on the same symmetric structure. A real crystal would probably trap them, on single anions or in bonds between two, and not be a magnetic metal."]}, "run_times": {"this_property": ["r²SCAN single point, 102 runs (spin-polarised): from 22 s (34 atoms, 128 k-points) to 10 min (68 atoms, 200 k-points) on 16 vCPUs, summing to 6.5 h.", "r²SCAN single point, 5 runs (68 atoms, 200 k-points, spin-polarised): 4.5 to 5.4 min each on 32 vCPUs (AMD EPYC), summing to 24 min.", "phonopy, phonon spectrum and thermal properties from given force constants (34 atoms): 4 s on 4 vCPUs (AMD EPYC).", "phonopy, phonon density of states from given force constants (34 atoms): 3 s on 4 vCPUs (AMD EPYC).", "phonopy, phonon dispersion from given force constants (34 atoms): 2 s on 4 vCPUs (AMD EPYC).", "Together these used 117 vCPU-hours."]}}